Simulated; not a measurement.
{"formula": "Sr2CuO2Br", "space_group": "R-3m", "property": "spin–orbit splittings at the band edges", "method": {"name": "r²SCAN with spin–orbit coupling", "program": "dft", "known_error": "In our tests on 11 semiconductors with no atom heavier than tellurium, r²SCAN's split-off energies were typically 5% under the measured ones (in Carrier and Wei, arXiv:cond-mat/0403409), while its gaps are usually too narrow, and its spin splittings have had only one test against measurement (Sakano et al., arXiv:1205.3005)."}, "notes": ["The bands, and so the gap, were made self-consistent with spin–orbit coupling, with no atom moved.", "The crystal has an inversion, which with time reversal keeps every level twofold, so no band's spins are split.", "Coordinates of k are in the reciprocal axes of the conventional cell.", "The remaining notes are on the crystal's structure and ground state.", "r²SCAN puts Cu's and Ag's filled d levels too high, so such a compound's gap is typically 0.8 to 1.5 eV too narrow, and can close."], "values": {"r²SCAN_gap_without_the_coupling_eV": 2.85, "r²SCAN_gap_with_the_coupling_eV": 2.83, "valence_top_at": "zone-boundary point k = (0.5, 0, 0.5)", "conduction_bottom_at": "Γ", "valence_spin_splitting_meV": 0, "valence_spin_splitting_coefficient_α_eV_Å": 0, "conduction_spin_splitting_meV": 0, "conduction_spin_splitting_coefficient_α_eV_Å": 0}, "structure": {"cell": {"a": 4.043, "c": 28.322}, "sites": [["Sr", "6c", 0, 0, 0.2475], ["Cu", "3a", 0, 0, 0], ["O", "6c", 0, 0, 0.0633], ["Br", "3b", 0, 0, 0.5]], "relaxed_in": "r²SCAN", "starting_structure": "a measured one from the Crystallography Open Database"}, "ground_state": {"method": "r²SCAN", "program": "dft", "energy_above_hull_meV_per_atom": 0, "magnetic_order": "none"}, "notes_on_the_results": {"notes": ["Without the coupling, neither edge is a threefold level that lies clear of the other bands, so no split-off energy is given."]}, "run_times": {"this_property": ["r²SCAN+SOC single point with band energies (6 atoms, 100 k-points, with a search for the band edges over many further k-points): 10 s on 16 vCPUs (AMD EPYC)."]}}